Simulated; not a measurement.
{"formula": "Ba2BiVO6", "space_group": "Cmc2_1", "property": "dielectric response", "method": {"name": "r²SCAN perturbation theory, at 0 K", "program": "dft", "known_error": "In our tests of r²SCAN on salts of Pb or Bi, without spin–orbit coupling, the static permittivity was typically 17% from the measured one and up to 68% (12 crystals), and no electronic permittivity under 10 was compared with a measurement."}, "notes": ["r²SCAN can greatly overstate the polar distortion of a salt of Pb or Bi, and the frequencies and the static permittivity may then be well off.", "The indices and the reflectance, at normal incidence, hold well below the gap and above the vibrations, and the polarisability is by Clausius and Mossotti's relation. A single permittivity is a mean over directions, and the single index and the reflectance follow from the mean electronic permittivity. The principal indices are listed lowest first, and the birefringence is their spread.", "Tensors have x along a and y in the plane of a and b, and a Born tensor is that of the atom at its site's listed position, with a row for each direction of the field. An element's sites are numbered in the structure's order.", "The listed frequencies are harmonic, at Γ and transverse, with each degenerate set given once. Stability away from Γ wasn't calculated.", "The static permittivity is for a cell that keeps its shape, so it leaves out any part from a piezoelectric strain.", "The remaining notes are on the crystal's structure and ground state.", "With spin–orbit coupling a gap in r²SCAN is usually too narrow, so it needn't be nearer the real one than the gap without."], "values": {"static_permittivity": 12.5, "electronic_permittivity": 3.61, "ionic_permittivity": 8.87, "refractive_index": 1.9, "principal_refractive_indices": [1.826, 1.871, 1.997], "birefringence": 0.171, "reflectance_below_the_gap": 0.096, "electronic_polarisability_Å3_per_formula_unit": 20.9, "static_permittivity_tensor": [[10.4, 0, 0], [0, 11.3, 0], [0, 0, 15.8]], "electronic_permittivity_tensor": [[3.5, 0, 0], [0, 3.34, 0], [0, 0, 3.99]], "born_charges_e": [{"site": "Ba", "mean": 2.84, "tensor": [[3.23, -0.45, -0.34], [-0.24, 2.59, 0.02], [0.01, -0.06, 2.69]]}, {"site": "Bi", "mean": 3.36, "tensor": [[2.5, 0, 0], [0, 2.37, -0.23], [0, -0.01, 5.19]]}, {"site": "V", "mean": 3.31, "tensor": [[3.19, 0, 0], [0, 3.05, 0.05], [0, 0.02, 3.69]]}, {"site": "O1", "mean": -1.86, "tensor": [[-1.32, 0, 0], [0, -2.87, -0.62], [0, -0.59, -1.38]]}, {"site": "O2", "mean": -2.05, "tensor": [[-1.32, 0, 0], [0, -1.12, 0.08], [0, 0.14, -3.72]]}, {"site": "O3", "mean": -2.31, "tensor": [[-2.22, 0.06, 0.04], [0.02, -1.56, 0.22], [0.02, 0.99, -3.14]]}, {"site": "O4", "mean": -1.91, "tensor": [[-2.53, -0.75, 0.67], [-0.88, -1.75, 0.17], [0.66, 0.14, -1.44]]}], "infrared_active_frequencies_cm-1": [58, 58, 61, 71, 78, 93, 107, 107, 110, 116, 121, 126, 132, 148, 150, 162, 164, 191, 192, 202, 207, 225, 252, 306, 310, 341, 342, 358, 361, 361, 380, 396, 433, 444, 444, 511, 534, 777, 787, 802, 803, 820, 840, 842], "permittivity_that_each_adds": [0.32, 0.02, 0.52, 0.07, 0.73, 0.02, 0.06, 0.52, 0.04, 0.84, 0.03, 0.06, 0.26, 0.13, 1.46, 0.01, 0.01, 0.01, 0.32, 0.09, 0.08, 0.34, 1.78, 0.04, 0.01, 0.0, 0.16, 0.23, 0.03, 0.04, 0.05, 0.01, 0.0, 0.05, 0.0, 0.0, 0.05, 0.14, 0.15, 0.0, 0.17, 0.0, 0.0, 0.0], "other_optical_frequencies_cm-1": [55, 61, 96, 101, 108, 143, 205, 250, 319, 355, 379, 400, 830], "highest_polar_longitudinal_frequency_cm-1": 867}, "measured": ["Measured on Ba2BiVO6 (monoclinic): static permittivity 25 (ceramic, 298 K, approximate value)."], "structure": {"cell": {"a": 10.047, "b": 12.803, "c": 5.86}, "sites": [["Ba", "8b", 0.1977, 0.1117, 0], ["Bi", "4a", 0, 0.4232, 0.0227], ["V", "4a", 0, 0.1873, 0.4527], ["O", "4a", 0, 0.0619, 0.3465], ["O", "4a", 0, 0.191, 0.7442], ["O", "8b", 0.1338, 0.4944, 0.762], ["O", "8b", 0.139, 0.2454, 0.3405]], "relaxed_in": "r²SCAN", "starting_structure": "a calculated one from the Open Quantum Materials Database"}, "ground_state": {"method": "r²SCAN", "program": "dft", "energy_above_hull_meV_per_atom": 44, "magnetic_order": "none"}, "notes_on_the_results": {"notes": ["Of the 8.87 that the ions add to the mean permittivity, 1.78 comes from the vibration at 252 cm⁻¹ (kinetic energy 94% O), 1.46 from that at 150 cm⁻¹ (48% Ba, 31% O and 16% V) and 0.84 from that at 116 cm⁻¹ (45% O, 34% Ba and 19% V). The lowest vibration that adds 0.1 or more is at 58 cm⁻¹ (58% Bi, 20% Ba and 14% O), and adds 0.32. The polar vibrations' mean frequency, weighted by what each adds and taken over inverse squares, is 118 cm⁻¹.", "The lowest optical vibration's kinetic energy is 62% Ba, 24% O and 11% Bi, and the highest one's 99% O.", "The remaining notes are on the crystal's structure and ground state.", "Without spin–orbit coupling, a wide gap in r²SCAN of an oxide of Bi is typically within about 10% of the measured edge of absorption."]}, "run_times": {"this_property": ["r²SCAN DFPT Γ-point phonons, permittivity and Born charges with their ground state (20 atoms, 32 k-points, 128-point k-mesh for the field's response in a reduced basis): 19 min on 16 vCPUs (Intel Xeon)."]}}